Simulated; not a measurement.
{"formula": "CuC3N7H4", "space_group": "P-1", "property": "Bader charges", "method": {"name": "r²SCAN+rVV10, with Bader's analysis of the density", "program": "our DFT code", "known_error": "In our tests on over 100 crystals, our DFT code's and VASP's mean charges of an element differed by 0.01 e in the median, and by about 0.3 e at most, in perchlorates, where our DFT code's match a calculation with all the electrons."}, "notes": ["Sites are numbered by element in the order of the structure's list, and are given only where an element's atoms differ by 0.05 e or more.", "A Bader charge is not an oxidation state: in a salt it's usually smaller, and in an alloy it also counts how the atoms share the space.", "Our own script averages the atoms' charges, and gives any maximum of the density on a bond between two like atoms of a non-metal or metalloid to those atoms.", "The remaining notes are on the crystal's structure and ground state.", "r²SCAN makes azides too stable beside N₂. So an azide can seem stable though the real one would release energy by giving off N₂.", "Without a U, the gap in r²SCAN+rVV10 of a compound with moments on an open d shell can be several times too narrow.", "r²SCAN+rVV10 can choose the wrong magnetic order, or give one to a crystal that really has none."], "structure": {"cell": {"a": 5.827, "b": 7.331, "c": 8.169, "alpha": 75.57, "beta": 74.93, "gamma": 82.43}, "sites": [["Cu", "2i", 0.2279, 0.4698, 0.0796], ["C", "2i", 0.1117, 0.4134, 0.6244], ["C", "2i", 0.2019, 0.3875, 0.4557], ["C", "2i", 0.4213, 0.2654, 0.4072], ["N", "2i", 0.0002, 0.312, 0.0514], ["N", "2i", 0.0552, 0.8399, 0.8574], ["N", "2i", 0.0852, 0.4767, 0.3328], ["N", "2i", 0.1142, 0.984, 0.7739], ["N", "2i", 0.4071, 0.9014, 0.1969], ["N", "2i", 0.4399, 0.7786, 0.1285], ["N", "2i", 0.4732, 0.6484, 0.0569], ["H", "2i", 0.1965, 0.3405, 0.7283], ["H", "2i", 0.3861, 0.1592, 0.3455], ["H", "2i", 0.489, 0.194, 0.5208], ["H", "2i", 0.4415, 0.6497, 0.6881]], "relaxed_in": "r²SCAN+rVV10", "starting_structure": "a measured one from the Crystallography Open Database"}, "values": {"mean_charges_e": {"Cu": 1.1, "C": 0.36, "N": -0.36, "H": 0.09}, "charges_of_unlike_sites_e": {"C1": 0.56, "C2": 0.55, "C3": -0.03, "N1": -0.41, "N2": -0.2, "N3": -1.31, "N4": 0.0, "N5": 0.01, "N6": -0.2, "N7": -0.41, "H1": 0.13, "H2": 0.09, "H3": 0.08, "H4": 0.05}, "mean_basin_volumes_Å3": {"Cu": 10.5, "C": 9.5, "N": 13.6, "H": 5.8}}, "ground_state": {"method": "r²SCAN+rVV10", "program": "our DFT code", "energy_above_hull_meV_per_atom": 400, "magnetic_order": "antiferromagnetic"}, "notes_on_the_results": {"notes": ["The basins leave out 3% of the cell, where the density is under 0.001 electrons per bohr³.", "The remaining notes are on the crystal's structure and ground state.", "Its volume ends 5% smaller than in the measured structure from which it began. The calculation leaves out thermal and zero-point expansion."]}, "run_times": {"this_property": ["Our DFT code, r²SCAN+rVV10 single point with Bader charges (60 atoms, 72 k-points, spin-polarised): 1.9 min on 16 vCPUs (AMD EPYC)."]}}